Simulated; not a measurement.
{"step": "CO2* → CO* + O*", "covered_by": "CH*, 4 in the cell, or 3.9 a nm²", "face": "Ir(111)", "about": "Part of a network of reactions for the thermal atomic layer deposition of Ir on itself. The slab was cut from the crystal at rev-vdW-DF2's lattice (a = 3.859 Å), and is 11.1 Å thick, with its lowest 67% of atoms held. In rev-vdW-DF2's tests of this slab with Cl, CO and an adatom, a finer k-mesh than the energies' moved an energy of adsorption by up to 0.02 eV (1.0%), a wider cell (where the site was the same) by 0.05 eV (2.3%), and more held layers by 0.06 eV (2.9%), where the percentages are of those energies' mean size.", "method": "Plane-wave PAW DFT in our DFT code. rev-vdW-DF2 made the structures and vibrations, from starts that learned potentials proposed, and r²SCAN+rVV10, optB88-vdW and RPBE are single points on those structures. optB88-vdW is close kin to rev-vdW-DF2, so their agreement shows little. RPBE has no dispersion, so it binds large fragments too weakly, to the slab and to each other. A star marks what is adsorbed. Energies are electronic, with no zero-point energy unless they say so. PET-MAD ran with D3 dispersion. The slab is Ir96, with its lowest 64 atoms held, in a cell of 1.03 nm² by 27.5 Å, with a dipole correction. Its k-mesh is 2×2 shifted for structures and 3×3 shifted for energies, which are extrapolated from a Gaussian smearing of 0.2 eV. Each energy had a search for lower electronic states. rev-vdW-DF2's also tested for a magnet, and the other methods have spin only where it found one. In a bond or a structure the slab's atoms are marked (s) and the layer's (l), and z is from the slab's highest atom under the layer alone. Atoms count as bonded within 1.22 times the sum of their covalent radii plus 0.1 Å, and hollows of different stacking aren't told apart. Wavenumbers are with the slab held still, so by the reduced mass the stretch of a bond to one of its atoms is too low, by up to about half where that atom is much the lighter. The layer is held still too, so the stretch of a heavy atom's bond to one of its light atoms can be several times too low. The layer's copies are spectators, and whatever the equation names is added to them. Every structure has that same count, which stay whole on the slab but are arranged anew, and its energy is taken against the layer alone, as its own search arranged it, which needn't be the lowest way. What is added can squeeze the spectators into the rest of a small cell, which can cost more than on a wide face at this coverage. Only a metal atom that is added, bare or in a complex, may bond to spectators, and not if one of its ligands is their like. Any other bond to one counts as another species, and so as another step. Whether such a layer would form, or last at a process's temperature, isn't tested here. Each reactant and product is at its lowest found, in a cell of its own with the whole layer.", "the_layer_alone_in_rev-vdW-DF2": {"copies_by_their_bonds": {"C to 3 Ir": 4}}, "search": "The learned potential PET-MAD began 18 scans and 40 guesses with the bonds half made, tried tops in 64 further arrangements of the spectators, and refined the lowest. DFT tried 3 of its lowest paths, and a lower one may exist. Moves between sites, of the spectators too, are taken to be faster than the step.", "known_errors": ["Against 15 barriers of small molecules on Ru, Rh, Ir and NiAl, derived from measurements (three are those of functionals that match molecular beams, one of them RPBE), the mean absolute error was 0.41 eV (46% of the mean size) in rev-vdW-DF2, 0.50 (55%) in r²SCAN+rVV10, 0.35 (39%) in optB88-vdW and 0.16 (18%) in RPBE. On average rev-vdW-DF2 put the 7 from the gas 0.56 eV (77%) too low, the 5 splittings on the surface 0.29 eV (31%) too low and the 3 recombinations 0.28 eV (22%) too high. In rev-vdW-DF2, 29 differences between them of over 0.2 eV (0.87 on average) were 58% off, and 86% had the right sign. So rev-vdW-DF2 missed our pass mark (0.2 eV and 25%, with differences under 50% off and 85% right in sign). RPBE met it. Trends between faces are barely tested. No measured case had a halogen, a precursor or a large ligand, or was on Mo or a silicide.", "That check is of clean faces. Among spectators only two values were checked, water's binding among O on Ru and CO's barrier to burning among O on Rh (with 0.44 of a layer, against the measured 0.5), and the mean absolute error was 0.18 eV (20% of the mean size) in rev-vdW-DF2, 0.33 (37%) in r²SCAN+rVV10, 0.18 (21%) in optB88-vdW and 0.27 (30%) in RPBE. These are too few for a pass.", "A lower arrangement may exist. A fragment that is no step's reactant has seldom had such a start.", "Of 161 random states and tops on covered faces, a search twice as long from another seed found one lower by over 0.1 eV for 29 (18%), by 1.12 eV at most, and only a higher one for 25. It found one for 1 of the 2 that had none.", "In 14 random cases with no spin in the narrower cells, VASP's r²SCAN+rVV10 gave the saddles' heights over their two ends within 0.008 eV of this program's on average (1.0% of their mean size), and 0.04 eV at worst."], "outcome": "The top is a saddle that was converged on DFT's forces, with a negative curvature along its mode. DFT relaxations from its two sides gave the structures before and after it. Those could stop at 0.05 eV/Å, so either may be a shelf and no true minimum.", "top_above_the_reactants_eV": {"covered": {"rev-vdW-DF2": 0.78, "r²SCAN+rVV10": 0.72, "optB88-vdW": 0.83, "RPBE": 1.32, "range": "0.60 eV, 66% of their mean size (0.11 eV without RPBE)"}, "clean": {"rev-vdW-DF2": 0.49, "r²SCAN+rVV10": 0.42, "optB88-vdW": 0.55, "RPBE": 0.99}}, "top_above_the_free_molecule_eV": {"covered": {"rev-vdW-DF2": 0.56, "r²SCAN+rVV10": 0.42, "optB88-vdW": 0.54, "RPBE": 1.39, "range": "0.97 eV, 133% of their mean size (0.14 eV without RPBE)", "signs": "agree"}, "clean": {"rev-vdW-DF2": 0.32, "r²SCAN+rVV10": 0.16, "optB88-vdW": 0.32, "RPBE": 1.09}}, "top_above_the_products_eV": {"covered": {"rev-vdW-DF2": 1.12, "r²SCAN+rVV10": 1.23, "optB88-vdW": 1.1, "RPBE": 1.14, "range": "0.13 eV, 11% of their mean size (0.13 eV without RPBE)"}, "clean": {"rev-vdW-DF2": 1.28, "r²SCAN+rVV10": 1.42, "optB88-vdW": 1.3, "RPBE": 1.35}}, "reaction_energy_eV": {"covered": {"rev-vdW-DF2": -0.34, "r²SCAN+rVV10": -0.51, "optB88-vdW": -0.27, "RPBE": 0.18, "range": "0.69 eV, 212% of their mean size (0.24 eV without RPBE)", "signs": "differ, but only by RPBE's"}, "clean": {"rev-vdW-DF2": -0.8, "r²SCAN+rVV10": -0.99, "optB88-vdW": -0.75, "RPBE": -0.36}}, "rise_of_the_top_from_the_clean_face_eV": {"rev-vdW-DF2": 0.25, "r²SCAN+rVV10": 0.26, "optB88-vdW": 0.22, "RPBE": 0.3, "range": "0.08 eV, 31% of their mean size (0.04 eV without RPBE)", "signs": "agree"}, "rates": {"about": "By transition-state theory, at kT/h over the highest in free energy of the top and the two sides, with no tunnelling, diffusion or count of equivalent paths. Where two fragments meet, a constant is per site, and is to be multiplied by both coverages. The adsorbate's atoms vibrate harmonically on a rigid slab, with imaginary modes and those under 50 cm⁻¹ raised to that, which understates the entropy of what is loosely bound. They leave out the layer's own vibrations and the entropy of its arrangements.", "°C": [200, 300, 400], "forward": {"rev-vdW-DF2_zero_point_change_to_the_top_eV": -0.05, "rev-vdW-DF2_prefactor_over_the_top_at_300_°C_per_s": "3.8e+10", "log10_rate_constant_per_s": {"rev-vdW-DF2": [2.8, 4.2, 5.1], "r²SCAN+rVV10": [3.5, 4.7, 5.6], "optB88-vdW": [2.3, 3.7, 4.8], "RPBE": [-2.9, -0.5, 1.1], "range": [6.4, 5.2, 4.5], "range_without_RPBE": [1.2, 1.0, 0.8]}}, "backward": {"rev-vdW-DF2_zero_point_change_to_the_top_eV": -0.03, "rev-vdW-DF2_prefactor_over_the_top_at_300_°C_per_s": "3.6e+12", "log10_rate_constant_per_s": {"rev-vdW-DF2": [0.9, 2.9, 4.4], "r²SCAN+rVV10": [-0.3, 2.0, 3.6], "optB88-vdW": [1.1, 3.1, 4.6], "RPBE": [0.7, 2.8, 4.3], "range": [1.4, 1.1, 1.0], "range_without_RPBE": [1.4, 1.1, 1.0]}}, "from_the_gas": {"about": "Of an ideal gas that is trapped at every collision, and then either leaves or takes this step, on 15 sites a nm². It assumes a free way to where the path begins, which may be a ready hole in the layer, so the real chance may be orders of magnitude lower.", "collisions_per_site_and_s_at_10_Pa": [12000.0, 11000.0, 10000.0], "log10_chance_per_collision_if_the_way_in_is_free": {"rev-vdW-DF2": [-9.1, -8.0, -7.2], "r²SCAN+rVV10": [-7.6, -6.8, -6.2], "optB88-vdW": [-8.9, -7.9, -7.1], "RPBE": [-18.0, -15.3, -13.4], "range": [10.4, 8.5, 7.2], "range_without_RPBE": [1.5, 1.2, 1.0]}}}, "in_rev-vdW-DF2": {"apart": {"CO2*": "it lies clear of the slab", "CO*": "C to 1 Ir", "O*": "O to 3 Ir"}, "along_the_path": {"before": {"eV_against_the_top_on_the_structures_mesh": -0.65, "parting_C2–O3_Å": 1.31, "bonded": "C to 1 Ir; O to 1 Ir"}, "top": {"eV_against_the_top_on_the_structures_mesh": 0.0, "parting_C2–O3_Å": 1.88, "bonded": "C to 1 Ir; O to 2 Ir"}, "after": {"eV_against_the_top_on_the_structures_mesh": -0.79, "parting_C2–O3_Å": 3.24, "bonded": "C to 1 Ir; O to 3 Ir"}}, "at_the_top": {"bonds_to_the_slab_Å": {"C2–Ir(s)": [1.94], "O3–Ir(s)": [2.05, 2.1]}, "own_bonds_Å": {"O1–C2": 1.16}, "bader_charge_e": -0.75, "bader_charges_e": {"O1": -1.11, "C2": 1.08, "O3": -0.73}, "work_function_eV": {"the_layer_alone": 4.89, "with_it": 5.29}, "wavenumbers_cm-1": "320i 71 166 297 329 424 493 579 1921", "to_the_nearest_spectators_Å": ["O3–C(l) 3.02", "O3–C(l) 3.54", "C2–C(l) 4.06"], "structure_Å": "O1 0.00 0.00 3.05; C2 0.03 0.23 1.91; O3 0.02 2.09 1.61; Ir(s) 0.10 -0.23 0.02; Ir(s) -1.16 2.22 -0.07; Ir(s) 1.49 2.26 0.12; C(l) 2.93 1.39 1.29; C(l) -1.24 5.38 1.17; C(l) -3.94 0.64 1.20"}}, "run_times": ["a search for a fragment's layers with the learned potential PET-MAD (136 atoms): 1,180 s on 16 vCPUs (AMD EPYC).", "anneals by molecular dynamics, and relaxations with a learned potential, and not DFT (104 atoms): 106 s on one shared H100.", "relaxations with a learned potential, and not DFT (104 atoms): 1 s on one shared H100.", "rev-vdW-DF2 relaxation of a slab in our DFT code, 4 runs (104 atoms): 71 to 98 s each on 16 vCPUs (AMD EPYC).", "rev-vdW-DF2 single point on a slab in our DFT code, with a search for lower electronic states, 3 runs (104 to 107 atoms): 42 to 579 s each on 16 vCPUs (AMD EPYC).", "a search for a fragment's poses with the learned potential PET-MAD (99 atoms): 203 s on 16 vCPUs (AMD EPYC).", "a search for a step's saddles with the learned potential PET-MAD, 2 runs (99 to 107 atoms): 1,035 to 1,372 s each on 16 vCPUs (AMD EPYC, Intel Xeon).", "a search for a fragment's poses among spectators with the learned potential PET-MAD (107 atoms): 631 s on 16 vCPUs (Intel Xeon).", "rev-vdW-DF2 search for a saddle and its ends in our DFT code, with the learned potential PET-MAD choosing the steps (107 atoms): 1,274 s on 16 vCPUs (AMD EPYC).", "r²SCAN+rVV10 single point on a slab in our DFT code, with a search for lower electronic states, 2 runs (104 to 107 atoms): 216 to 228 s each on 16 vCPUs (AMD EPYC).", "optB88-vdW single point on a slab in our DFT code, with a search for lower electronic states, 2 runs (104 to 107 atoms): 81 to 233 s each on 16 vCPUs (AMD EPYC, Intel Xeon).", "RPBE single point on a slab in our DFT code, with a search for lower electronic states, 2 runs (104 to 107 atoms): 54 to 61 s each on 16 vCPUs (AMD EPYC).", "rev-vdW-DF2 force constants of an adsorbate by finite differences in our DFT code (107 atoms): 534 s on 16 vCPUs (AMD EPYC)."]}